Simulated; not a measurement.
{"formula": "Sc2Co3Ir", "space_group": "P6_3/mmc", "property": "altermagnetism and spin splitting", "method": {"name": "r²SCAN", "program": "dft", "known_error": "Its classing of a given order agreed with a second analysis for all 137 antiferromagnets in our tests, so it is as sure as the calculated order and structure."}, "notes": ["The values leave out spin–orbit coupling.", "The remaining notes are on the crystal's structure and ground state.", "r²SCAN puts the magnetic metals Cr, Fe and Co too low in energy beside many of their compounds, so one that has been made can seem unstable, most of all where that element is among its competing phases.", "r²SCAN can give a metal moments that are too large, or that the real one lacks, and can choose the wrong order."], "structure": {"cell": {"a": 4.823, "c": 8.557}, "sites": [["Sc", "4f", "1/3", "2/3", 0.0707], ["Co", "6h", 0.8291, 0.6582, 0.25], ["Ir", "2a", 0, 0, 0]], "relaxed_in": "r²SCAN", "starting_structure": "a calculated one from the Alexandria database"}, "values": {"is_altermagnet": false, "largest_spin_moment_within_a_sphere_μB": 1.61}, "ground_state": {"method": "r²SCAN", "program": "dft", "energy_above_hull_meV_per_atom": 26, "magnetic_order": "antiferromagnetic"}, "notes_on_the_results": {"notes": ["In the calculated order, spins are parallel out to 4.18 Å, and opposed in all of the Co–Co pairs at 4.51 Å and in none at 4.82 Å. The real crystal's pattern can be another.", "It isn't an altermagnet, since an inversion takes one spin's atoms to the other's, which makes the two spins' bands the same at every k-point. None of the orders that were searched is one."]}}